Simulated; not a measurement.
{"formula": "CaPmCuSe3", "space_group": "P2_1/m", "property": "refractive index and optical absorption", "method": {"name": "r²SCAN+rVV10 by independent particles, moved to HSE06's gap, without excitons, local fields, phonons or spin–orbit coupling", "program": "our DFT code", "known_error": "We have no test with 4f electrons held in the core, and in our tests on 54 other crystals with direct gaps over 1.2 eV, it missed the refractive index measured below the gap by 3% on average."}, "notes": ["The 4f electrons of Pm are held in the core, so every transition from or to them is missing, and the real crystal can absorb light below these onsets.", "The onsets share the error of HSE06's gap. In our tests on 80 compounds of Cu or Ag, HSE06 missed the measured gap by 0.35 eV on average, and was usually too narrow.", "Coordinates of k are in the reciprocal axes of the conventional cell.", "The remaining notes are on the crystal's structure and ground state.", "Pm is calculated as trivalent, with its 4f electrons held in the core, so their moment and levels are left out. Its PAW file is pslibrary's, regenerated with an added f projector that was set by agreement with VASP.", "r²SCAN+rVV10 puts Cu's and Ag's filled d levels too high, so such a compound's gap is typically 0.6 to 1.1 eV too narrow, and can close."], "caution": "Some of these results are doubtful; see the notes after them.", "values": {"refractive_index_at_long_wavelengths": 2.61, "electronic_permittivity": 6.83, "refractive_index_at_589_nm": 2.87, "refractive_index_at_589_nm_by_polarisation": {"at 33° from c": 2.8, "along b": 2.89, "at 45° from a": 2.92}, "birefringence_at_long_wavelengths": 0.078, "birefringence_at_589_nm": 0.12, "abbe_number": null, "onset_of_direct_absorption_at_1_per_μm_eV": 2.03, "onset_above_band_gap_eV": 0.76, "onset_of_direct_absorption_at_10_per_μm_eV": 3.1, "direct_absorption_at_589_nm_per_μm": 1.3, "efficiency_of_an_ideal_solar_cell_0.5_μm_thick_by_direct_absorption_percent": 14.1}, "structure": {"cell": {"a": 8.371, "b": 4.017, "c": 8.947, "beta": 101.6}, "sites": [["Ca", "2e", 0.181, 0.25, 0.2382], ["Pm", "2e", 0.6729, 0.25, 0.1752], ["Cu", "2e", 0.0799, 0.25, 0.5799], ["Se", "2e", 0.0873, 0.25, 0.8588], ["Se", "2e", 0.5811, 0.25, 0.8345], ["Se", "2e", 0.7766, 0.25, 0.5002]], "relaxed_in": "r²SCAN+rVV10", "starting_structure": "a calculated one from the Alexandria database"}, "ground_state": {"method": "r²SCAN+rVV10", "program": "our DFT code", "energy_above_hull_meV_per_atom": 41, "magnetic_order_without_4f_moments": "none"}, "notes_on_the_results": {"notes": ["Every transition is moved up by 0.61 eV, which makes the least direct gap 1.27 eV, as in HSE06. That is also its band gap.", "The transition across r²SCAN+rVV10's least direct gap, at a point near k = (0, 0, 0.09), is weak: its Kane energy 2|p|²/m is 0.01 eV, as a mean over polarisations. The first transition at that point whose mean Kane energy is 1 eV or more lies 1.52 eV higher.", "Direct absorption that is under 1 per μm, but can still matter in a thick piece, begins at the least direct gap of 1.27 eV.", "Some polarisation reaches 1 per μm at 1.94 eV, and at 2.11 eV all of them do, a spread of 0.17 eV. The first polarisation lies nearly perpendicular to the ab plane and the last at 22° from a, 59° apart.", "Up to 8 eV, the mean ε₂, smoothed by 0.1 eV, has peaks of 7.3 at 3.4 eV, 6.9 at 4.8 eV and 9.2 at 7.2 eV.", "Light of 589 nm lies above the direct gap, so the index there is the real part of a complex one, which we haven't tested and which can change fast with the wavelength. The mean index rises by 0.2006 from 656 to 486 nm, for an Abbe number of 9.3, which doesn't count, since the crystal absorbs at or near those wavelengths.", "Sunlight (AM1.5G) offers 36.8 mA/cm² above the band gap of 1.27 eV, of which a film 500 nm thick on a mirror, with no reflection at its front, absorbs 16.1. With only the radiative loss of a perfect absorber with that gap, a film's efficiency would be 14.1%."]}, "run_times": {"this_property": ["Our DFT code, HSE06 single point with band energies (12 atoms, 48 k-points, bands at 4 k-points): 2.1 min on 16 vCPUs (AMD EPYC).", "Our DFT code, r²SCAN+rVV10 single point with independent-particle optics (12 atoms, 120 k-points, 163 bands, k·p interpolation between the k-points): 38 s on 16 vCPUs (AMD EPYC).", "Our DFT code, r²SCAN+rVV10 single point with independent-particle optics (12 atoms, 120 k-points, 1 k-point for the optics, 39 empty bands): 13 s on 16 vCPUs (AMD EPYC).", "Together these used 48 vCPU-minutes."]}}